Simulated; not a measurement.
{"formula": "MnN2O2", "space_group": "P2_1/m", "property": "infrared spectrum", "method": {"name": "r²SCAN+rVV10, from the harmonic vibrations at Γ and the Born charges, with those charges from Berry phases, and with the electronic permittivity in HSE06", "program": "dft", "known_error": "In our tests of r²SCAN on 200 measured infrared and Raman lines of 41 crystals, half of the frequencies were within 1.6% and nine in ten within 7%, soft ones worst, but no intensity was compared with a measurement; none of those tests was on a magnet."}, "notes": ["In our tests HSE06's electronic permittivity was 5% below the measured one in MnO, and 7 to 25% below PBEsol+U's in four oxides.", "By symmetry, the optical modes are 10Ag + 5Bg, seen in Raman spectra alone; and 4Au + 8Bu, seen in infrared spectra alone.", "Only a few kinds of bond are examined in naming a mode's motion, so it may also stretch others.", "The lines are at their harmonic, transverse frequencies, and a negative one is imaginary. Stability away from Γ wasn't calculated. Intensities are areas, averaged over directions and for a mole of the formula as it's written. A relative one has the largest as 100, and is null where symmetry forbids the line. Brackets give the direction of the field that is absorbed. Only the main shares of the kinetic energy are given.", "The remaining notes are on the crystal's structure and ground state.", "Without a U, the gap in r²SCAN+rVV10 of a compound with moments on an open d shell can be several times too narrow.", "r²SCAN+rVV10 can choose the wrong magnetic order, or give one to a crystal that really has none."], "caution": "Some of these results are doubtful; see the notes after them.", "values": {"infrared_active_lines": 12, "strongest_line_cm-1": 423, "its_intensity_km_per_mol": 1655, "total_intensity_km_per_mol": 3331, "highest_polar_longitudinal_frequency_cm-1": 2417, "lines": [{"frequency_cm-1": -20, "symmetry": "Bu (⊥ b)", "relative_intensity": 0, "raman_active": false, "kinetic_energy": "N 88%"}, {"frequency_cm-1": 31, "symmetry": "Au (∥ b)", "relative_intensity": 0, "raman_active": false, "kinetic_energy": "N 76%, Mn 15%", "motion": "shifts N₂ groups"}, {"frequency_cm-1": 45, "symmetry": "Bu (⊥ b)", "relative_intensity": 0, "raman_active": false, "kinetic_energy": "N 87%"}, {"frequency_cm-1": 49, "symmetry": "Ag", "relative_intensity": null, "raman_active": true, "kinetic_energy": "N 100%", "motion": "shifts N₂ groups"}, {"frequency_cm-1": 62, "symmetry": "Bg", "relative_intensity": null, "raman_active": true, "kinetic_energy": "N 100%", "motion": "shifts N₂ groups"}, {"frequency_cm-1": 64, "symmetry": "Bu (⊥ b)", "relative_intensity": 0, "raman_active": false, "kinetic_energy": "N 76%, Mn 16%", "motion": "shifts N₂ groups"}, {"frequency_cm-1": 76, "symmetry": "Ag", "relative_intensity": null, "raman_active": true, "kinetic_energy": "N 100%", "motion": "shifts N₂ groups"}, {"frequency_cm-1": 121, "symmetry": "Au (∥ b)", "relative_intensity": 0, "raman_active": false, "kinetic_energy": "N 100%", "motion": "turns N₂ groups"}, {"frequency_cm-1": 132, "symmetry": "Ag", "relative_intensity": null, "raman_active": true, "kinetic_energy": "N 100%", "motion": "turns N₂ groups"}, {"frequency_cm-1": 136, "symmetry": "Bg", "relative_intensity": null, "raman_active": true, "kinetic_energy": "N 100%", "motion": "turns N₂ groups"}, {"frequency_cm-1": 203, "symmetry": "Ag", "relative_intensity": null, "raman_active": true, "kinetic_energy": "Mn 82%, O 18%"}, {"frequency_cm-1": 254, "symmetry": "Bg", "relative_intensity": null, "raman_active": true, "kinetic_energy": "Mn 94%"}, {"frequency_cm-1": 390, "symmetry": "Ag", "relative_intensity": null, "raman_active": true, "kinetic_energy": "Mn 62%, O 38%"}, {"frequency_cm-1": 423, "symmetry": "Au (∥ b)", "relative_intensity": 100, "raman_active": false, "kinetic_energy": "O 63%, Mn 37%", "motion": "stretches Mn–O"}, {"frequency_cm-1": 448, "symmetry": "Bg", "relative_intensity": null, "raman_active": true, "kinetic_energy": "O 94%", "motion": "stretches Mn–O"}, {"frequency_cm-1": 456, "symmetry": "Bu (⊥ b)", "relative_intensity": 93, "raman_active": false, "kinetic_energy": "O 65%, Mn 35%", "motion": "stretches Mn–O"}, {"frequency_cm-1": 471, "symmetry": "Au (∥ b)", "relative_intensity": 0, "raman_active": false, "kinetic_energy": "O 100%", "motion": "stretches Mn–O"}, {"frequency_cm-1": 474, "symmetry": "Bu (⊥ b)", "relative_intensity": 5, "raman_active": false, "kinetic_energy": "O 98%", "motion": "stretches Mn–O"}, {"frequency_cm-1": 519, "symmetry": "Ag", "relative_intensity": null, "raman_active": true, "kinetic_energy": "O 85%, Mn 15%", "motion": "stretches Mn–O"}, {"frequency_cm-1": 521, "symmetry": "Bg", "relative_intensity": null, "raman_active": true, "kinetic_energy": "O 100%", "motion": "stretches Mn–O"}, {"frequency_cm-1": 540, "symmetry": "Ag", "relative_intensity": null, "raman_active": true, "kinetic_energy": "O 98%", "motion": "stretches Mn–O"}, {"frequency_cm-1": 589, "symmetry": "Ag", "relative_intensity": null, "raman_active": true, "kinetic_energy": "O 92%", "motion": "stretches Mn–O"}, {"frequency_cm-1": 616, "symmetry": "Ag", "relative_intensity": null, "raman_active": true, "kinetic_energy": "O 69%, Mn 31%", "motion": "stretches Mn–O"}, {"frequency_cm-1": 630, "symmetry": "Bu (⊥ b)", "relative_intensity": 3, "raman_active": false, "kinetic_energy": "O 65%, Mn 35%", "motion": "stretches Mn–O"}, {"frequency_cm-1": 638, "symmetry": "Bu (⊥ b)", "relative_intensity": 0, "raman_active": false, "kinetic_energy": "O 98%", "motion": "stretches Mn–O"}, {"frequency_cm-1": 2415, "symmetry": "Ag", "relative_intensity": null, "raman_active": true, "kinetic_energy": "N 100%", "motion": "stretches N–N"}, {"frequency_cm-1": 2417, "symmetry": "Bu (⊥ b)", "relative_intensity": 0, "raman_active": false, "kinetic_energy": "N 100%", "motion": "stretches N–N"}]}, "structure": {"cell": {"a": 4.908, "b": 2.889, "c": 10.897, "beta": 91.15}, "sites": [["Mn", "2e", 0.2502, 0.25, 0.0006], ["N", "2e", 0.2474, 0.25, 0.4358], ["N", "2e", 0.2506, 0.25, 0.3356], ["O", "2e", 0.5895, 0.25, 0.0864], ["O", "2e", 0.913, 0.25, 0.9133]], "relaxed_in": "r²SCAN+rVV10", "starting_structure": "a calculated one from the Alexandria database"}, "ground_state": {"method": "r²SCAN+rVV10", "program": "dft", "energy_above_hull_meV_per_atom": 96, "magnetic_order": "antiferromagnetic", "kind_of_order_is_decided_in_this_method": false}, "notes_on_the_results": {"notes": ["The second strongest line, at 456 cm⁻¹, is 93% as strong as the strongest, so a small error could make them change places.", "The Born charges, as means over directions and each element's atoms, are 4.20 for Mn, 0.00 for N and −2.10 for O. A line's dipole needn't follow from the mean Born charges, since their principal values run from 0.92 to 5.87 for Mn and from −2.99 to −0.45 for O.", "The lowest vibration at Γ, at 20i cm⁻¹, is too near zero to tell whether the crystal would distort.", "The remaining notes are on the crystal's structure and ground state.", "The crystal's relaxation began in space group C2/m with 5 atoms in the primitive cell, and didn't keep that symmetry.", "The magnetic order is undecided, since the lowest states are too close to rank with confidence.", "The gap depends on the order: in r²SCAN+rVV10 and on the same k-points, another state, with a net moment of 3.0 μB per formula unit, has a gap that is 0.35 eV narrower."]}, "run_times": {"this_property": ["r²SCAN+rVV10 finite-difference Γ-point phonons with their ground state (20 atoms, 60 k-points, spin-polarised): 5.8 min on 16 vCPUs (Intel Xeon).", "r²SCAN+rVV10 single point with Berry-phase polarisation, 21 runs (20 atoms, 90 k-points, spin-polarised): 15 to 63 s each on 16 vCPUs, summing to 12 min.", "HSE06 single point (20 atoms, 18 k-points, spin-polarised): 45 s on 16 vCPUs (Intel Xeon).", "HSE06 DFPT permittivity and Born charges with their ground state (20 atoms, 18 k-points, further k-points of its own for the field's response, spin-polarised): 5.8 min on 32 vCPUs (Intel Xeon).", "Together these used 8.0 vCPU-hours."]}}